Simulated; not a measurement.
{"formula": "C34H35N3O2", "space_group": "P1", "property": "orbital make-up of the electronic states", "method": {"name": "r²SCAN+rVV10, with Löwdin's projections of the states", "program": "our DFT code", "known_error": "In our tests on 61 crystals, our DFT code and VASP agreed within 0.05 eV on a centre and 1 point on a share nine times in ten, but another choice of orbitals often changes a share by 10 to 60% of itself, and typically moves a centre by 0.1 eV, or by 0.3 for an early metal's d and 0.7 for a metal's p."}, "notes": ["Our DFT code projects the states on free atoms' orbitals, made orthogonal by Löwdin's method, and our own script averages over energy, so counts and shares are approximate.", "A shell's centre is the mean energy of the middle 80% of its filled states, over all its element's atoms, and its marks are the means around their 10% and 90% points. Its count includes its share of the bonds, so a formally empty shell has one too.", "What a shell has below the lowest energy that is counted, as in the 2s bands of N, O and F, is left out, so its count can be short.", "Energies are from the valence-band top, and states are counted down to −12 eV. A shell may have gaps between its marks, so its centre is a mean and needn't be a level. Weight in a distant band can pull a mark far out, and the centre too.", "The shares of the highest filled and the lowest empty state are means over any states that are degenerate with them. Those within 0.3 eV can differ, since a flatter band nearby can outweigh that state.", "The rest of the states lies in shells that aren't named, such as most elements' outer s, or in no orbital, as between the atoms.", "The remaining notes are on the crystal's structure and ground state.", "In a crystal of molecules, the gap in r²SCAN+rVV10 was typically 35 to 45% narrower than by G₀W₀ in our tests."], "caution": "The crystal's structure or ground state is in some doubt; see the notes after the results.", "structure": {"cell": {"a": 6.176, "b": 7.564, "c": 14.281, "alpha": 101.45, "beta": 92.91, "gamma": 89.82}, "sites": [["C", "1a", 0, 0, 0], ["C", "1a", 0.0494, 0.0721, 0.7036], ["C", "1a", 0.1114, 0.1907, 0.7878], ["C", "1a", 0.1116, 0.7157, 0.8917], ["C", "1a", 0.1286, 0.8766, 0.5476], ["C", "1a", 0.1766, 0.7521, 0.3802], ["C", "1a", 0.2019, 0.9925, 0.6392], ["C", "1a", 0.2491, 0.861, 0.4658], ["C", "1a", 0.3302, 0.2286, 0.8102], ["C", "1a", 0.3418, 0.2637, 0.383], ["C", "1a", 0.38, 0.4505, 0.5466], ["C", "1a", 0.374, 0.4143, 0.0597], ["C", "1a", 0.4214, 0.0318, 0.6632], ["C", "1a", 0.4284, 0.1447, 0.3091], ["C", "1a", 0.4617, 0.323, 0.4705], ["C", "1a", 0.4839, 0.1479, 0.7482], ["C", "1a", 0.4585, 0.7027, 0.1688], ["C", "1a", 0.5048, 0.5089, 0.6294], ["C", "1a", 0.5692, 0.3918, 0.1222], ["C", "1a", 0.6407, 0.0763, 0.3188], ["C", "1a", 0.6756, 0.2549, 0.481], ["C", "1a", 0.6654, 0.7483, 0.2312], ["C", "1a", 0.7164, 0.442, 0.6395], ["C", "1a", 0.722, 0.8151, 0.8908], ["C", "1a", 0.7386, 0.9455, 0.2386], ["C", "1a", 0.759, 0.1308, 0.4041], ["C", "1a", 0.7999, 0.3181, 0.5669], ["C", "1a", 0.7878, 0.4801, 0.1156], ["C", "1a", 0.8085, 0.5469, 0.021], ["C", "1a", 0.8611, 0.6721, 0.4533], ["C", "1a", 0.9133, 0.5268, 0.2813], ["C", "1a", 0.933, 0.7807, 0.5392], ["C", "1a", 0.9307, 0.8084, 0.9523], ["C", "1a", 0.9831, 0.6544, 0.3725], ["H", "1a", 0.0512, 0.4432, 0.2554], ["H", "1a", 0.0666, 0.5769, 0.8593], ["H", "1a", 0.0364, 0.0756, 0.9452], ["H", "1a", 0.1426, 0.7888, 0.8349], ["H", "1a", 0.144, 0.9981, 0.0475], ["H", "1a", 0.1788, 0.3146, 0.3756], ["H", "1a", 0.218, 0.5027, 0.538], ["H", "1a", 0.261, 0.7158, 0.9359], ["H", "1a", 0.27, 0.7425, 0.3174], ["H", "1a", 0.2473, 0.3125, 0.0488], ["H", "1a", 0.3847, 0.3216, 0.8746], ["H", "1a", 0.3341, 0.0996, 0.2425], ["H", "1a", 0.3992, 0.9365, 0.4687], ["H", "1a", 0.3929, 0.4849, 0.0019], ["H", "1a", 0.4407, 0.607, 0.6872], ["H", "1a", 0.5426, 0.9717, 0.6144], ["H", "1a", 0.5722, 0.2757, 0.1564], ["H", "1a", 0.653, 0.1805, 0.7668], ["H", "1a", 0.5954, 0.8863, 0.9338], ["H", "1a", 0.6201, 0.7338, 0.3027], ["H", "1a", 0.6637, 0.68, 0.8582], ["H", "1a", 0.6991, 0.984, 0.1699], ["H", "1a", 0.7104, 0.5972, 0.4499], ["H", "1a", 0.7532, 0.8887, 0.8343], ["H", "1a", 0.8136, 0.4889, 0.7052], ["H", "1a", 0.7855, 0.4375, 0.2973], ["H", "1a", 0.8386, 0.7849, 0.6015], ["H", "1a", 0.9216, 0.0793, 0.4129], ["H", "1a", 0.8791, 0.0464, 0.6847], ["H", "1a", 0.9148, 0.9483, 0.2505], ["H", "1a", 0.9116, 0.3759, 0.1132], ["H", "1a", 0.9634, 0.2681, 0.5742], ["H", "1a", 0.8686, 0.0687, 0.041], ["H", "1a", 0.9638, 0.7639, 0.0959], ["H", "1a", 0.9894, 0.2558, 0.8349], ["O", "1a", 0.3466, 0.8135, 0.138], ["O", "1a", 0.7543, 0.4461, 0.9448], ["N", "1a", 0.4014, 0.5225, 0.1557], ["N", "1a", 0.8408, 0.6168, 0.2023], ["N", "1a", 0.8903, 0.7138, 0.0309]], "relaxed_in": "r²SCAN+rVV10", "starting_structure": "a measured one from the Crystallography Open Database"}, "values": {"filled_shells": {"C 2p": {"electrons_per_atom": 2.8, "centre_eV": -4.86, "lower_mark_eV": -9.3, "upper_mark_eV": -1.4}, "H 1s": {"electrons_per_atom": 0.7, "centre_eV": -5.53, "lower_mark_eV": -9.7, "upper_mark_eV": -2.9}, "O 2p": {"electrons_per_atom": 4.6, "centre_eV": -3.5, "lower_mark_eV": -7.0, "upper_mark_eV": -0.8}, "N 2p": {"electrons_per_atom": 3.5, "centre_eV": -4.69, "lower_mark_eV": -9.7, "upper_mark_eV": -0.7}}, "shares_within_0.3_eV_of_the_valence_band_top_percent": {"C 2p": 70, "N 2p": 18, "O 2p": 6, "H 1s": 3, "the rest": 3}, "shares_within_0.3_eV_of_the_conduction_band_bottom_percent": {"C 2p": 87, "O 2p": 3, "H 1s": 2, "N 2p": 2, "the rest": 6}, "shares_of_the_highest_filled_state_percent": {"C 2p": 91, "N 2p": 5, "O 2p": 2, "H 1s": 1, "the rest": 1}, "shares_of_the_lowest_empty_state_percent": {"C 2p": 93, "H 1s": 1, "O 2p": 1, "the rest": 5}}, "ground_state": {"method": "r²SCAN+rVV10", "program": "our DFT code", "energy_above_hull_meV_per_atom": 165, "magnetic_order": "none"}, "notes_on_the_results": {"notes": ["The remaining notes are on the crystal's structure and ground state.", "The crystal's relaxation moved far from the starting structure."]}, "run_times": {"this_property": ["Our DFT code, r²SCAN+rVV10 single point with density of states (74 atoms, 48 k-points, 288-point k-mesh for the density of states): 5.2 min on 16 vCPUs (AMD EPYC)."]}}